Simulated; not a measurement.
{"formula": "Li6CrO5Br", "space_group": "I-4m2", "property": "electric field gradients and quadrupole couplings", "method": {"name": "r²SCAN+U (U = 1 eV on Cr)", "program": "dft", "known_error": "In our tests on 74 crystals, none a known magnet or with a U, 83 quadrupole couplings lay typically 10% from the measured ones, but small ones can be far off, and in four salts with nearly degenerate d orbitals Fe's Mössbauer splittings were mostly 1.6 to 3 times too large."}, "notes": ["The gradients are for atoms at rest. Vzz is the tensor's principal value of largest size. A coupling is the size of eQVzz/h, for the isotope's tabulated quadrupole moment Q (Stone, IAEA, INDC(NDS)-0833, 2021). A site's number counts its element's sites in the structure's order.", "The gradients are those of the magnetic state, whose order, uneven filling of the orbitals or slight distortion can give a site a gradient or an asymmetry that the structure's symmetry forbids. Where it makes a site's atoms differ, the largest is given. An NQR line leaves out the hyperfine field of that order, which would split it.", "The remaining notes are on the crystal's structure and ground state.", "r²SCAN+U can choose the wrong magnetic order, or give one to a crystal that really has none.", "With a U, an order of the d orbitals can distort a crystal far more than it really does."], "caution": "Some of these results are doubtful; see the notes after them.", "values": {"sites": {"Li1": {"Vzz_1e21_V_per_m2": -0.3, "asymmetry": 0.87, "Vzz_axis": "along c (towards a neighbouring O)", "isotope": "7Li", "quadrupole_coupling_size_MHz": 0.285, "highest_NQR_line_MHz": 0.16}, "Li2": {"Vzz_1e21_V_per_m2": -0.3, "asymmetry": 1.0, "isotope": "7Li", "quadrupole_coupling_size_MHz": 0.293, "highest_NQR_line_MHz": 0.169}, "Cr": {"Vzz_1e21_V_per_m2": 10.0, "asymmetry": 0.0, "isotope": "53Cr", "quadrupole_coupling_size_MHz": 36.3, "highest_NQR_line_MHz": 18.2}, "Br": {"Vzz_1e21_V_per_m2": 0.4, "asymmetry": 0.0, "isotope": "79Br", "quadrupole_coupling_size_MHz": 2.98, "highest_NQR_line_MHz": 1.49}, "O1": {"Vzz_1e21_V_per_m2": 0.35, "asymmetry": 0.0, "isotope": "17O", "quadrupole_coupling_size_MHz": 0.214, "highest_NQR_line_MHz": 0.064}, "O2": {"Vzz_1e21_V_per_m2": -4.51, "asymmetry": 0.8, "isotope": "17O", "quadrupole_coupling_size_MHz": 2.79, "highest_NQR_line_MHz": 0.763}}}, "structure": {"cell": {"a": 5.96, "c": 8.413}, "sites": [["Li", "4e", 0, 0, 0.2349], ["Li", "8g", 0.2317, 0.2317, 0], ["Cr", "2c", 0, 0.5, 0.25], ["Br", "2d", 0, 0.5, 0.75], ["O", "2a", 0, 0, 0], ["O", "8i", 0.2706, 0, 0.6308]], "relaxed_in": "r²SCAN+U (U = 1 eV on Cr)", "starting_structure": "a calculated one, made by putting other elements into a structure from the Materials Project or the Crystallography Open Database and relaxing it with the learned potential PET-OMat"}, "ground_state": {"method": "r²SCAN+U", "program": "dft", "energy_above_hull_meV_per_atom": 7, "magnetic_order": "ferromagnetic", "kind_of_order_is_decided_in_this_method": false}, "notes_on_the_results": {"notes": ["Where the asymmetry is near 1, Vzz's sign and axis say little.", "The remaining notes are on the crystal's structure and ground state.", "The crystal's structure is within 0.1 Å of space group F-43m.", "The crystal's relaxation began in space group F-43m with 13 atoms in the primitive cell, and didn't keep that symmetry.", "The magnetic order is undecided, since the lowest states are too close to rank with confidence.", "The gap depends on the order: in r²SCAN+U and on the same k-points, another state, with opposed spins and no net moment, has a gap that is 0.08 eV wider.", "The electrons with a U may settle in several states, and this is the lowest that a search found in this cell.", "In our tests on oxides of tetravalent or pentavalent Cr, so narrow a gap in r²SCAN with a U was typically a quarter of HSE06's. So it may be several times too narrow, though the only one that we could set against measurement was too wide."]}, "run_times": {"this_property": ["r²SCAN+U single point with electric field gradients (13 atoms, 384 k-points, spin-polarised): 29 s on 4 vCPUs (AMD EPYC)."]}}